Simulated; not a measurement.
{"formula": "TiNbCr", "space_group": "Imma", "property": "Bader charges", "method": {"name": "r²SCAN, with Bader's analysis of the density", "program": "our DFT code", "known_error": "In our tests on over 100 crystals, our DFT code's and VASP's mean charges of an element differed by 0.01 e in the median, and by about 0.3 e at most, in perchlorates, where our DFT code's match a calculation with all the electrons."}, "notes": ["A Bader charge is not an oxidation state: in a salt it's usually smaller, and in an alloy it also counts how the atoms share the space.", "Our own script averages the atoms' charges, and gives any maximum of the density on a bond between two like atoms of a non-metal or metalloid to those atoms.", "Electrons between the atoms, as in an electride, count as an atom's unless the density has a maximum there.", "The remaining notes are on the crystal's structure and ground state.", "r²SCAN puts the magnetic metals Cr, Fe and Co too low in energy beside many of their compounds, so one that has been made can seem unstable, most of all where that element is among its competing phases.", "r²SCAN can give a metal moments that are too large, or that the real one lacks, and can choose the wrong order."], "structure": {"cell": {"a": 5.089, "b": 5.344, "c": 7.25}, "sites": [["Ti", "4e", 0, 0.25, 0.6214], ["Nb", "4a", 0, 0, 0], ["Cr", "4c", 0.25, 0.25, 0.25]], "relaxed_in": "r²SCAN", "starting_structure": "a guess, made by putting other elements into a structure that a learned potential had relaxed, and scaling its cell"}, "values": {"mean_charges_e": {"Ti": 1.13, "Nb": -0.52, "Cr": -0.61}, "mean_basin_volumes_Å3": {"Ti": 12.4, "Nb": 20.1, "Cr": 16.7}}, "ground_state": {"method": "r²SCAN", "program": "our DFT code", "energy_above_hull_meV_per_atom": 204, "magnetic_order": "antiferromagnetic"}, "run_times": {"this_property": ["Our DFT code, r²SCAN single point with Bader charges (12 atoms, 504 k-points, spin-polarised): 33 s on 16 vCPUs (AMD EPYC)."]}}